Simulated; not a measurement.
{"formula": "BaNiC2", "space_group": "Amm2", "property": "large polarons", "method": {"name": "r²SCAN, by Fröhlich's model and Feynman's solution of it, from the band masses, the Born charges and the vibrations at Γ", "program": "dft", "known_error": "In our tests on six simple semiconductors and halides, the electrons' coupling lay within 20% of the value that follows from measurements in five (listed by Devreese, arXiv:cond-mat/0004497) and was half of it in CuCl (whose measured phonon we took from memory), and holes, edges of d or f bands and compounds of Pb, Bi or Po weren't tested."}, "notes": ["Masses are in electron masses, at the polar phonons' energy from each band edge, and α is the Fröhlich coupling. The model leaves out short-range forces, which can trap a carrier whatever its α.", "Here k is in the reciprocal vectors of the cell that is given.", "The remaining notes are on the crystal's structure and ground state.", "In an intermetallic compound, boride, carbide or silicide of a transition metal, the gap in r²SCAN can be too wide as well as too narrow."], "caution": "Some of these results are doubtful; see the notes after them.", "values": {"electron_frohlich_coupling": 0.879, "electron_polaron_binding_meV": 22, "electron_polaron_mass_m_e": 1.3, "hole_frohlich_coupling": 1.21, "hole_polaron_binding_meV": 30, "hole_polaron_mass_m_e": 2.2, "mean_longitudinal_polar_phonon_meV": 24}, "structure": {"cell": {"a": 4.395, "b": 4.628, "c": 6.192}, "sites": [["Ba", "2a", 0, 0, 0], ["Ni", "2b", 0.5, 0, 0.3761], ["C", "4e", 0.5, 0.1431, 0.6822]], "relaxed_in": "r²SCAN", "starting_structure": "a calculated one from the Alexandria database"}, "ground_state": {"method": "r²SCAN", "program": "dft", "energy_above_hull_meV_per_atom": 51, "magnetic_order": "none"}, "notes_on_the_results": {"notes": ["ε∞ is 11.42 and ε₀ is 18.4, and 1/ε∞ − 1/ε₀, as a mean over directions, is 0.0344. The longitudinal polar modes that screen most lie between 19 and 48 meV.", "Electrons, at a point near k = (0.5, 0.37, 0.4): the conductivity mass is 1.1, and α uses ⟨√m⟩² = 1.2. Summed over the polar modes, α is 0.88, and with a mean phonon of 24 meV the length √(ħ/2mω) is 11.6 Å. The polaron is bound by 21.6 meV, and its mass is 1.3. By direction and band, the masses run from about 0.70 to 2.6 or more, so one mass stands for them only roughly. At 0.43 Å⁻¹ from this edge the band is still within 0.05 eV of it, where even the heaviest fitted mass would put it 0.26 eV away. So the band is flatter along that way than the model takes it to be, or has another valley there, and these carriers' values are rough.", "Holes, at a point near k = (0.5, 0.12, 0): the conductivity mass is 1.7, and α uses ⟨√m⟩² = 2.1. Summed over the polar modes, α is 1.21, and with a mean phonon of 25 meV the length √(ħ/2mω) is 8.7 Å. The polaron is bound by 30.3 meV, and its mass is 2.2. With the band's anisotropy, the coupling is taken to add to the polaron's mass as α = 1.42 would in a round band. By direction and band, the masses run from about 0.82 to 5.5 or more, so one mass stands for them only roughly.", "With so narrow a calculated gap, ε∞ and a light band's mass can be far off, and the polarons' values with them.", "The remaining notes are on the crystal's structure and ground state.", "Another structure of this formula, one from our own calculations in space group P4/nmm, lies 22 meV per atom below the crystal."]}, "run_times": {"this_property": ["r²SCAN DFPT Γ-point phonons, permittivity and Born charges with their ground state (4 atoms, 576 k-points, 2,352-point k-mesh for the density and further k-points of its own for the field's response): 40 s on 16 vCPUs (AMD EPYC).", "r²SCAN single point with band energies, 4 runs (4 atoms, 384 k-points): from 5 s (bands at 1 k-point) to 16 s (bands at 204 k-points) on 4 vCPUs (AMD EPYC), summing to 37 s.", "Together these used 13 vCPU-minutes."]}}